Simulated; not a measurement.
{"formula": "Ca2Cu4Ga3Sn", "space_group": "P-4m2", "property": "optical response and colour of a metal", "method": {"name": "r²SCAN", "program": "dft", "known_error": "In our tests on 21 metals, its reflectance near 633 nm missed the measured one by 4 percentage points in the median, but by 19 to 28 in copper, TiN and AuAl₂, and in an earlier test by 38 in VN."}, "notes": ["The spectrum is that of independent particles, without local fields or spin–orbit coupling. The free electrons' damping isn't calculated, but taken as 0.1 eV. The transitions between bands are smeared by 0.1 eV, and their lifetimes, which would smooth peaks and dips, are left out.", "A reflectance is a flat surface's at normal incidence, and the colour is that of its mirror reflection in daylight. They and ε are means over polarisations. The film is free-standing and has that mean ε, and the sunlight is AM1.5G. The sphere is far smaller than the wavelength, and a value for a range is a mean over photon energy.", "r²SCAN puts the filled d bands of Cu too high, so any transitions from them begin too low, in a true metal by some tenths of an eV.", "The lowest plasmon is taken as the first energy at which ε₁ rises through zero with an ε₂ under 2, or under 5 if that zero is sharp. The strongest peak of energy loss can lie far higher. Over 8 eV ε₁ often grazes zero, so the plasmon can be many eV wide, and another zero could have counted. Its energy hasn't been tested against measurement."], "values": {"unscreened_plasma_energy_of_free_electrons_eV": 5.4, "least_unscreened_plasma_energy_over_polarisations_eV": 2.46, "polarisation_of_plasmon_and_onset": "across c", "lowest_plasmon_eV": 13.12, "interband_onset_eV": null, "reflectance_percent": {"450 nm": 59, "550 nm": 71, "633 nm": 73, "650 nm": 73}, "permittivity_at_633_nm": {"ε1": -16, "ε2": 16}, "interband_ε2": {"0.5 eV": 75, "0.75 eV": 71, "1 eV": 33, "1.25 eV": 24, "1.5 eV": 24, "2 eV": 15, "3 eV": 5.7, "5 eV": 6.4}, "plasmonic_quality_−ε1/ε2_at_633_nm": 0.98, "colour_CIELAB": {"L*": 87, "a*": -1, "b*": 10, "C*": 10}, "sunlight_absorbed_by_an_opaque_piece_percent": 30, "daylight_through_a_10_nm_film_percent": 32, "width_of_hyperbolic_range_eV": 0.0, "absorption_of_a_small_sphere_in_water_um2_per_um3": {"400 to 700 nm": 26, "700 to 1350 nm": 4.1}, "mean_interband_ε2_from_800_to_2500_nm": 45}, "structure": {"cell": {"a": 4.23, "c": 10.217}, "sites": [["Ca", "2g", 0, 0.5, 0.2382], ["Cu", "1a", 0, 0, 0], ["Cu", "1b", 0.5, 0.5, 0], ["Cu", "2g", 0, 0.5, 0.647], ["Ga", "1c", 0.5, 0.5, 0.5], ["Ga", "2g", 0, 0.5, 0.8833], ["Sn", "1d", 0, 0, 0.5]], "relaxed_in": "r²SCAN", "starting_structure": "a calculated one from the Alexandria database"}, "ground_state": {"method": "r²SCAN", "program": "dft", "energy_above_hull_meV_per_atom": 53, "magnetic_order": "none"}, "notes_on_the_results": {"notes": ["The free electrons' plasma energy is 5.40 eV (6.4 across c and 2.5 along c). The plasmon is given for light polarised across c, where the crystal conducts best. With the transitions between bands, the lowest plasmon lies at 13.12 eV, where that polarisation's ε₁ rises through zero and ε₂, with the free electrons' part, is 0.51. By axis, the lowest plasmons are: none under 8 eV across c and 3.01 eV (a zero at 0.22 eV is too damped) along c.", "Up to 8 eV, the mean ε₂ of the transitions between bands has local peaks of 90 at 0.6 eV and 9.3 at 4.1 eV. For light polarised across c, the ε₂ of the transitions between bands is already over 1 at 0.3 eV, the lowest energy that is looked at, so no onset is given. A clear window, in which it stays under 1 just above the plasmon, is looked for only where the plasmon lies under 5 eV.", "Between 0.5 and 5 eV, a small sphere of it in water absorbs with its most prominent peak at 2.92 eV, where its cross-section for each volume is 49 μm² per μm³ and ε is −1.6 + 4.4i for the polarisation that absorbs most. By 5 eV that cross-section has risen further, to 83. The sphere's plasmon needs ε₁ near −3.5 and a small ε₂.", "From 3.02 eV to 3.84 eV, ε₁ is negative for one polarisation and positive for another, and that is the widest of several such stretches. But to count as hyperbolic it has to be larger in size than ε₂ in both, and no such range is 0.05 eV wide. Within that stretch it comes nearest at 3.19 eV, where ε is −2.1 + 6.8i across c and 1.9 + 6.7i along c."]}, "run_times": {"this_property": ["r²SCAN single point with independent-particle optics (10 atoms, 300 k-points, 75-point k-mesh for the optics, 142 bands, k·p interpolation between the k-points): 53 s on 4 vCPUs (AMD EPYC)."]}}